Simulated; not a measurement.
{"formula": "CaCr2O4", "space_group": "Pmmn", "property": "lattice thermal conductivity", "of": {"temperature_K": 600}, "method": {"name": "the phonons' Boltzmann equation with three-phonon, four-phonon and isotope scattering but none by spins, and wave-like tunnelling between branches, on forces from r²SCAN+U", "program": "The DFT code, phono3py 4.13 and FourPhonon 1.3, with our own scripts for the force constants", "known_error": "In our test of r²SCAN near 300 K on 44 crystals that are bonded in three dimensions, it lay typically 13% above single crystals' measured values and 50% above polycrystals', and one in ten was off by a factor of 2. None of those was a metal or a magnet, or held hydrogen."}, "notes": ["The conductivity is a mean over directions, for the perfect lattice as it is at 0 K, whether or not that survives to this temperature.", "The force constants were fitted to the forces in 26 randomly displaced supercells, with Born charges found by perturbation theory with PBEsol+U, on the crystal as relaxed in that, with a U of 2.8 eV on Cr.", "The forces are those of the antiferromagnetic state that was calculated, at 0 K. Heat that the spins carry is left out, and so is their scattering of phonons. That scattering would lower the lattice's part, above all where the spins are disordered. In our test at 300 K, MnF₂, MnO and MnTe, and NiO and Fe₂O₃ with a U, came out at 0.7 to 1.4 times their measured conductivities, but Cr₂O₃ at 3.4 times.", "The strongest bonds set the cubic forces' share, which says little of a loosely held atom.", "The carriers' medians are weighted by the heat that each mode carries, and that of the free path needn't be the product of the other two. These medians follow whichever modes still carry the heat, so more scattering can raise them.", "The carriers' speed along a direction is only its part that way, and the figures that name no direction are of the mean.", "Branches are counted from the lowest at each wavevector.", "The phonons' mesh has 189 wavevectors, and a listed mode's share of the heat is that of all its equivalent wavevectors together. The modes nearest Γ also stand for the longer waves that the mesh misses, so their shares, and those of the lowest frequencies, depend on the mesh.", "Tunnelling between branches is in the conductivity, and is left out of the shares of the heat and of the medians.", "The grains' walls are taken to scatter every phonon. The values by axis within one grain have the bulk crystal's tunnelling.", "An element's sites are numbered in the order in which the structure lists them.", "The heat capacity and the diffusivity too are the vibrations' alone.", "Wavevectors q are in the reciprocal axes of the conventional cell.", "The remaining notes are on the crystal's structure and ground state.", "A real form can lie above another if it is made at high pressure or temperature. DFT can also misrank two forms, as r²SCAN puts rutile above anatase, and hcp Co above bcc.", "In our tests on oxides, the gap in r²SCAN with a U missed measured ones by 0.5 eV on average, and was about as often too wide as too narrow.", "r²SCAN+U can choose the wrong magnetic order, or give one to a crystal that really has none."], "values": {"conductivity_W_per_m_K": 8.7, "conductivity_by_axis_W_per_m_K": {"a": 11, "b": 5.1, "c": 10}, "isotopically_pure_conductivity_W_per_m_K": 8.8, "conductivity_in_100_nm_grains_W_per_m_K": 6.5, "conductivity_by_axis_within_one_100_nm_grain_W_per_m_K": {"a": 7.9, "b": 3.8, "c": 7.8}, "frequency_below_which_heat_is_carried_in_100_nm_grains_cm-1": {"50%": 118, "90%": 288}, "percent_of_heat_by_the_lowest_three_branches_in_100_nm_grains": 42, "lattice_thermal_diffusivity_mm2_per_s": 2.7, "isochoric_heat_capacity_MJ_per_m3_K": 3.26, "heat_carriers": {"median_free_path_nm": 25, "median_speed_km_per_s": 4.5, "median_lifetime_ps": 4.8, "percent_of_heat_capacity_that_carries_half_the_heat": 1.1}, "heat_carriers_along_the_best_direction": {"median_speed_km_per_s": 3.6, "median_lifetime_ps": 4.4, "percent_of_heat_capacity_that_carries_half_the_heat": 0.72}, "heat_carriers_along_the_worst_direction": {"median_speed_km_per_s": 3.0, "median_lifetime_ps": 6.0, "percent_of_heat_capacity_that_carries_half_the_heat": 0.27}, "frequency_below_which_heat_is_carried_cm-1": {"50%": 100, "90%": 260}, "percent_of_heat_by_frequency_cm-1": {"0 to 50": 8, "50 to 100": 42, "100 to 150": 21, "150 to 200": 11, "200 to 250": 7, "250 to 300": 4, "300 to 350": 3, "over 350": 4}, "percent_of_heat_by_branch": {"1": 14, "2": 26, "3": 10, "4": 10, "5": 10, "6": 2, "7 to 84": 28}, "modes_that_carry_the_most_heat": [{"branch": 3, "at": "q = (1/7, 0, 0)", "equivalent_wavevectors": 2, "frequency_cm-1": 66, "speed_km_per_s": 7.9, "lifetime_ps": 18, "percent_of_heat": 3.2}, {"branch": 2, "at": "q = (1/7, 1/3, 1/9)", "equivalent_wavevectors": 8, "frequency_cm-1": 73, "speed_km_per_s": 4.8, "lifetime_ps": 14, "percent_of_heat": 3.1}, {"branch": 2, "at": "q = (0, 1/3, 1/9)", "equivalent_wavevectors": 4, "frequency_cm-1": 60, "speed_km_per_s": 5.1, "lifetime_ps": 20, "percent_of_heat": 3.0}, {"branch": 2, "at": "q = (1/7, 1/3, 0)", "equivalent_wavevectors": 4, "frequency_cm-1": 64, "speed_km_per_s": 5.1, "lifetime_ps": 19, "percent_of_heat": 2.9}, {"branch": 4, "at": "q = (1/7, 0, 1/9)", "equivalent_wavevectors": 4, "frequency_cm-1": 89, "speed_km_per_s": 7.8, "lifetime_ps": 9.8, "percent_of_heat": 2.9}, {"branch": 2, "at": "q = (1/7, 0, 0)", "equivalent_wavevectors": 2, "frequency_cm-1": 40, "speed_km_per_s": 4.9, "lifetime_ps": 38, "percent_of_heat": 2.6}, {"branch": 3, "at": "q = (0, 0, 1/9)", "equivalent_wavevectors": 2, "frequency_cm-1": 60, "speed_km_per_s": 8.1, "lifetime_ps": 16, "percent_of_heat": 2.5}, {"branch": 2, "at": "q = (1/7, 0, 1/9)", "equivalent_wavevectors": 4, "frequency_cm-1": 52, "speed_km_per_s": 4.7, "lifetime_ps": 23, "percent_of_heat": 2.5}], "heat_capacity_weighted_anharmonic_linewidth_percent_of_frequency": 1.7, "cubic_forces_at_classical_thermal_displacements_percent_of_harmonic": 20, "four_phonon_percent_of_heat_carrying_phonons_scattering": 8, "tunnelling_percent_of_conductivity": 7}, "structure": {"origin_choice": 2, "cell": {"a": 5.852, "b": 11.034, "c": 5.075}, "sites": [["Ca", "2a", 0.25, 0.25, 0.1488], ["Ca", "2b", 0.25, 0.75, 0.4619], ["Cr", "4c", 0, 0, 0], ["Cr", "4e", 0.25, 0.0088, 0.5101], ["O", "4e", 0.25, 0.0985, 0.8439], ["O", "4e", 0.25, 0.5881, 0.18], ["O", "8g", 0.0031, 0.6006, 0.6647]], "relaxed_in": "r²SCAN+U (U = 1 eV on Cr)", "starting_structure": "a measured one from the Crystallography Open Database"}, "ground_state": {"method": "r²SCAN+U", "program": "dft", "energy_above_hull_meV_per_atom": 11, "magnetic_order": "antiferromagnetic"}, "notes_on_the_results": {"notes": ["The conductivity would be 8% higher without four-phonon scattering, and unchanged in the relaxation-time approximation.", "Our own correction for the longest sound waves, which phono3py's mesh samples poorly, gives 12% of the conductivity.", "Tunnelling isn't calculated again for the mean values without four-phonon scattering, with one isotope of each element and in grains, but is held at 0.62 W/(m K).", "By the fitted force constants, the lowest optical mode at Γ is 57 cm⁻¹, moving the atoms mostly along a, with 64% of its kinetic energy on Cr (34% on Cr1 and 31% on Cr2) and 36% on O (15% on O3 and 11% on O2); and the lowest mode of the waves that double the cell, at q = (0, 1/2, 0), is 39 cm⁻¹, moving the atoms mostly along a, with 55% of its kinetic energy on Cr (28% on Cr1 and 27% on Cr2), 32% on O (15% on O3) and 13% on Ca. Under 40 cm⁻¹ the fit can be off by tens of cm⁻¹, and can hide a weak instability.", "A separate calculation of its harmonic spectrum, by frozen waves, found no imaginary mode at its own wavevectors.", "The remaining notes are on the crystal's structure and ground state.", "The crystal lies 11 meV per atom above another structure of this formula, a measured one (COD 2002210) in space group Pnma."]}, "run_times": {"this_property": ["Drawing of randomly displaced supercells: 3 s on 4 vCPUs (AMD EPYC).", "r²SCAN+U single point, 30 runs (spin-polarised): from 47 s (224 atoms, 1 k-point) to 5.1 min (280 atoms, 4 k-points) on 16 vCPUs (AMD EPYC), summing to 72 min.", "PBEsol+U single point (56 atoms, 16 k-points, spin-polarised): 62 s on 4 vCPUs (AMD EPYC).", "PBEsol+U single point (56 atoms, 60 k-points, spin-polarised): 25 s on 16 vCPUs (AMD EPYC).", "PBEsol+U relaxation (56 atoms, 16 k-points, spin-polarised, 6 steps): 26 s on 16 vCPUs (AMD EPYC).", "PBEsol+U single point with band energies, 4 runs (56 atoms, 60 k-points, spin-polarised): from 42 s (bands at 18 k-points) to 94 s (bands at 56 k-points) on 16 vCPUs (AMD EPYC), summing to 4.0 min.", "PBEsol+U DFPT permittivity and Born charges with their ground state (56 atoms, 24 k-points, 96-point k-mesh for the field's response in a reduced basis, spin-polarised): 11 min on 32 vCPUs (AMD EPYC).", "phono3py and FourPhonon, phonon Boltzmann transport with three-phonon scattering and randomly sampled four-phonon processes, after a fit of force constants to given forces (28 atoms, 189 three-phonon q-points): 12 min on 16 vCPUs (AMD EPYC).", "Together these used 30 vCPU-hours."]}}